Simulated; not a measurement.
{"series": "On surfaces of HfO₂ that end in a halide, a metal atom takes 3 NMe₂ in exchange for the surface's halide", "what_changes": "the face or the site", "about": "These values are gathered from the members' own records, and the series may have further members that aren't given here. A pair of members is compared in the methods that have both. The methods disagree on it if two put it in opposite orders, each by more than any stated margin, and it's otherwise too close to tell if one is within that margin. Signs are counted likewise. A percentage is null where the mean size is within the margin. Agreement between methods doesn't show that they're right.", "quantities": [{"quantity": "the energy to take up the last ligand from its acid, in eV", "methods_and_checks": ["A model of a step in thermal atomic layer etching. Materials and reagents are varied systematically, so this pair needn't be a known or workable etch. Each value is the energy of its equation's right side less the left, so a large positive one is a very unfavourable step. What isn't in square brackets is a gas. Each gas is the one written molecule, though some would condense or form dimers, as those of Al and Ga do strongly. Plane-wave PAW DFT, with no zero-point terms. Learned potentials proposed the structures, r²SCAN+rVV10 converged them, and any other method is a single point on those. RPBE has no dispersion term, so can put a state that dispersion binds, as it does a large adsorbed molecule, far too high. This sort missed our check against the temperatures at which chlorosilanes and TiCl₄ begin to etch fluoride powders, which tests only an order. Over 17 cases, the energy of an atom's whole removal from one flat face in r²SCAN+rVV10 put 28 of 38 like pairs (74%) in the measured order, where the mark was 75% and chance gives 50%. Those cases rest on seven slabs, and no other ligand or sort of surface was tested. With two or more ligands on the atom, one search alone can miss a far lower form. "], "members": [{"member": "amorphous HfO₂ with 6.7 F per nm²", "note": "[Hf with 2 NMe₂] + HNMe₂ → [Hf with 3 NMe₂] + HF. It starts from a rebuilt surface, 0.21 eV below the prepared one in r²SCAN+rVV10, in which the Hf atom has 5 F and 1 O as neighbours. An O and an F beside that atom have traded sites. NMe₂ is dimethylamide. The whole face can rebuild to a lower form. Its own record lists a doubt.", "r²SCAN+rVV10": 1.48, "HSE06-D3(BJ)": 1.35, "rev-vdW-DF2": 1.38, "RPBE": 1.79, "ωB97M-V": 1.41}, {"member": "chlorinated monoclinic HfO₂(-111), with 9.2 Cl per nm²", "note": "[Hf with 2 NMe₂] + HNMe₂ → [Hf with 3 NMe₂] + HCl. It starts from a rebuilt surface, 0.76 eV below the prepared one in r²SCAN+rVV10, in which the Hf atom has already come out onto the surface, 3.2 Å from its site, and has 5 Cl and 1 O as neighbours. Some O and Cl have also changed sites. NMe₂ is dimethylamide. Its own record lists a doubt.", "r²SCAN+rVV10": 1.19, "HSE06-D3(BJ)": 1.18, "rev-vdW-DF2": 1.16}, {"member": "fluorinated monoclinic HfO₂(-111), with 18.3 F per nm²", "note": "[Hf with 2 NMe₂] + HNMe₂ → [Hf with 3 NMe₂] + HF. It starts from a rebuilt surface, 1.19 eV below the prepared one in r²SCAN+rVV10, in which the Hf atom has already come out onto the surface, 6.3 Å from its site, and has 6 F as neighbours. An O and an F have also traded sites 8 Å from that atom, which gives 0.2 eV of that gain. With 2 NMe₂, 1 of the surface's own O has changed site. That state's energy includes this, on which the methods can differ much. With 2 NMe₂, the Hf atom has sunk back towards the slab, which undoes part of the rebuilding. With 3 NMe₂, 1 of the surface's own O has changed site. That state's energy includes this, on which the methods can differ much. With 3 NMe₂, the Hf atom has moved 6.2 Å from its place in the rebuilt surface. NMe₂ is dimethylamide. The whole face can rebuild to a lower form. Its own record lists a doubt.", "r²SCAN+rVV10": 1.16, "HSE06-D3(BJ)": 1.14, "rev-vdW-DF2": 1.12, "ωB97M-V": 1.04}]}, {"quantity": "the energy for the atom to leave with its ligands, in eV", "methods_and_checks": ["A model of a step in thermal atomic layer etching. Materials and reagents are varied systematically, so this pair needn't be a known or workable etch. Each value is the energy of its equation's right side less the left, so a large positive one is a very unfavourable step. What isn't in square brackets is a gas. Each gas is the one written molecule, though some would condense or form dimers, as those of Al and Ga do strongly. Plane-wave PAW DFT, with no zero-point terms. Learned potentials proposed the structures, r²SCAN+rVV10 converged them, and any other method is a single point on those. RPBE has no dispersion term, so can put a state that dispersion binds, as it does a large adsorbed molecule, far too high. This sort missed our check against the temperatures at which chlorosilanes and TiCl₄ begin to etch fluoride powders, which tests only an order. Over 17 cases, the energy of an atom's whole removal from one flat face in r²SCAN+rVV10 put 28 of 38 like pairs (74%) in the measured order, where the mark was 75% and chance gives 50%. Those cases rest on seven slabs, and no other ligand or sort of surface was tested. With two or more ligands on the atom, one search alone can miss a far lower form. "], "members": [{"member": "amorphous HfO₂ with 6.7 F per nm²", "note": "[Hf with 3 NMe₂] → [vacancy] + HfF(NMe₂)₃. It starts from a rebuilt surface, 0.21 eV below the prepared one in r²SCAN+rVV10, in which the Hf atom has 5 F and 1 O as neighbours. An O and an F beside that atom have traded sites. Around the vacancy, 1 of the surface's own O has changed site. That state's energy includes this, on which the methods can differ much. The whole face can rebuild to a lower form. Its own record lists a doubt.", "r²SCAN+rVV10": 4.93, "HSE06-D3(BJ)": 4.84, "rev-vdW-DF2": 4.03, "RPBE": 1.22, "ωB97M-V": 5.25}, {"member": "chlorinated monoclinic HfO₂(-111), with 9.2 Cl per nm²", "note": "[Hf with 3 NMe₂] → [vacancy] + HfCl(NMe₂)₃. It starts from a rebuilt surface, 0.76 eV below the prepared one in r²SCAN+rVV10, in which the Hf atom has already come out onto the surface, 3.2 Å from its site, and has 5 Cl and 1 O as neighbours. Some O and Cl have also changed sites. Around the vacancy, 1 of the surface's own O has changed site. That state's energy includes this, on which the methods can differ much. Its own record lists a doubt.", "r²SCAN+rVV10": 2.2, "HSE06-D3(BJ)": 2.44, "rev-vdW-DF2": 1.71, "ωB97M-V": 2.58}, {"member": "fluorinated monoclinic HfO₂(-111), with 18.3 F per nm²", "note": "[Hf with 3 NMe₂] → [vacancy] + HfF(NMe₂)₃. It starts from a rebuilt surface, 1.19 eV below the prepared one in r²SCAN+rVV10, in which the Hf atom has already come out onto the surface, 6.3 Å from its site, and has 6 F as neighbours. An O and an F have also traded sites 8 Å from that atom, which gives 0.2 eV of that gain. With 3 NMe₂, 1 of the surface's own O has changed site. That state's energy includes this, on which the methods can differ much. With 3 NMe₂, the Hf atom has moved 6.2 Å from its place in the rebuilt surface. The whole face can rebuild to a lower form. Its own record lists a doubt.", "r²SCAN+rVV10": 3.41, "HSE06-D3(BJ)": 3.15, "rev-vdW-DF2": 2.51, "ωB97M-V": 3.63}]}, {"quantity": "the energy of the whole removal from this site, in eV", "methods_and_checks": ["A model of a step in thermal atomic layer etching. Materials and reagents are varied systematically, so this pair needn't be a known or workable etch. Each value is the energy of its equation's right side less the left, so a large positive one is a very unfavourable step. What isn't in square brackets is a gas. Each gas is the one written molecule, though some would condense or form dimers, as those of Al and Ga do strongly. Plane-wave PAW DFT, with no zero-point terms. Learned potentials proposed the structures, r²SCAN+rVV10 converged them, and any other method is a single point on those. RPBE has no dispersion term, so can put a state that dispersion binds, as it does a large adsorbed molecule, far too high. This sort missed our check against the temperatures at which chlorosilanes and TiCl₄ begin to etch fluoride powders, which tests only an order. Over 17 cases, the energy of an atom's whole removal from one flat face in r²SCAN+rVV10 put 28 of 38 like pairs (74%) in the measured order, where the mark was 75% and chance gives 50%. Those cases rest on seven slabs, and no other ligand or sort of surface was tested. With two or more ligands on the atom, one search alone can miss a far lower form. "], "members": [{"member": "amorphous HfO₂ with 6.7 F per nm²", "note": "[surface] + 3 HNMe₂ → [vacancy] + HfF(NMe₂)₃ + 3 HF. It starts from a rebuilt surface, 0.21 eV below the prepared one in r²SCAN+rVV10, in which the Hf atom has 5 F and 1 O as neighbours. An O and an F beside that atom have traded sites. Around the vacancy, 1 of the surface's own O has changed site. That state's energy includes this, on which the methods can differ much. The whole face can rebuild to a lower form. Its own record lists a doubt.", "r²SCAN+rVV10": 7.98, "HSE06-D3(BJ)": 7.54, "rev-vdW-DF2": 6.94, "RPBE": 5.73, "ωB97M-V": 8.09}, {"member": "chlorinated monoclinic HfO₂(-111), with 9.2 Cl per nm²", "note": "[surface] + 3 HNMe₂ → [vacancy] + HfCl(NMe₂)₃ + 3 HCl. It starts from a rebuilt surface, 0.76 eV below the prepared one in r²SCAN+rVV10, in which the Hf atom has already come out onto the surface, 3.2 Å from its site, and has 5 Cl and 1 O as neighbours. Some O and Cl have also changed sites. Around the vacancy, 1 of the surface's own O has changed site. That state's energy includes this, on which the methods can differ much. Its own record lists a doubt.", "r²SCAN+rVV10": 4.93, "HSE06-D3(BJ)": 5.21, "rev-vdW-DF2": 4.32, "RPBE": 2.96, "ωB97M-V": 5.15}, {"member": "fluorinated monoclinic HfO₂(-111), with 18.3 F per nm²", "note": "[surface] + 3 HNMe₂ → [vacancy] + HfF(NMe₂)₃ + 3 HF. It starts from a rebuilt surface, 1.19 eV below the prepared one in r²SCAN+rVV10, in which the Hf atom has already come out onto the surface, 6.3 Å from its site, and has 6 F as neighbours. An O and an F have also traded sites 8 Å from that atom, which gives 0.2 eV of that gain. The whole face can rebuild to a lower form. Its own record lists a doubt.", "r²SCAN+rVV10": 6.23, "HSE06-D3(BJ)": 5.86, "rev-vdW-DF2": 5.49, "RPBE": 4.78, "ωB97M-V": 6.3}], "agreement": {"margin": 0.03, "all methods but RPBE": {"on_each_member's_sign": {"agree": 3, "disagree": 0}, "on_each_pair's_order": {"agree": 3, "disagree": 0}}, "all methods": {"on_each_member's_sign": {"agree": 3, "disagree": 0}, "on_each_pair's_order": {"agree": 3, "disagree": 0}}, "HSE06-D3(BJ) against r²SCAN+rVV10": {"on_each_member's_sign": {"agree": 3, "disagree": 0}, "on_each_pair's_order": {"agree": 3, "disagree": 0}, "mean_difference": -0.177, "mean_absolute_difference_as_percent_of_the_mean_size": 5.7, "mean_absolute_difference_in_changes_between_members_as_percent_of_their_mean_size": 23.6}, "rev-vdW-DF2 against r²SCAN+rVV10": {"on_each_member's_sign": {"agree": 3, "disagree": 0}, "on_each_pair's_order": {"agree": 3, "disagree": 0}, "mean_difference": -0.797, "mean_absolute_difference_as_percent_of_the_mean_size": 12.5, "mean_absolute_difference_in_changes_between_members_as_percent_of_their_mean_size": 14.1}, "ωB97M-V against r²SCAN+rVV10": {"on_each_member's_sign": {"agree": 3, "disagree": 0}, "on_each_pair's_order": {"agree": 3, "disagree": 0}, "mean_difference": 0.133, "mean_absolute_difference_as_percent_of_the_mean_size": 2.1, "mean_absolute_difference_in_changes_between_members_as_percent_of_their_mean_size": 4.9}, "RPBE against r²SCAN+rVV10": {"on_each_member's_sign": {"agree": 3, "disagree": 0}, "on_each_pair's_order": {"agree": 3, "disagree": 0}, "mean_difference": -1.89, "mean_absolute_difference_as_percent_of_the_mean_size": 29.6, "mean_absolute_difference_in_changes_between_members_as_percent_of_their_mean_size": 26.2}}}, {"quantity": "the energy to take up the last ligand from another reagent, in eV", "methods_and_checks": ["A model of a step in thermal atomic layer etching. Materials and reagents are varied systematically, so this pair needn't be a known or workable etch. Each value is the energy of its equation's right side less the left, so a large positive one is a very unfavourable step. What isn't in square brackets is a gas. Each gas is the one written molecule, though some would condense or form dimers, as those of Al and Ga do strongly. Plane-wave PAW DFT, with no zero-point terms. Learned potentials proposed the structures, r²SCAN+rVV10 converged them, and any other method is a single point on those. RPBE has no dispersion term, so can put a state that dispersion binds, as it does a large adsorbed molecule, far too high. This sort missed our check against the temperatures at which chlorosilanes and TiCl₄ begin to etch fluoride powders, which tests only an order. Over 17 cases, the energy of an atom's whole removal from one flat face in r²SCAN+rVV10 put 28 of 38 like pairs (74%) in the measured order, where the mark was 75% and chance gives 50%. Those cases rest on seven slabs, and no other ligand or sort of surface was tested. With two or more ligands on the atom, one search alone can miss a far lower form. "], "members": [{"member": "amorphous HfO₂ with 6.7 F per nm²", "note": "[Hf with 2 NMe₂] + Ga(NMe₂)₃ → [Hf with 3 NMe₂] + GaF(NMe₂)₂. It starts from a rebuilt surface, 0.21 eV below the prepared one in r²SCAN+rVV10, in which the Hf atom has 5 F and 1 O as neighbours. An O and an F beside that atom have traded sites. The whole face can rebuild to a lower form. Its own record lists a doubt.", "r²SCAN+rVV10": 0.74, "HSE06-D3(BJ)": 0.67, "rev-vdW-DF2": 0.69, "RPBE": 0.88, "ωB97M-V": 0.71}, {"member": "fluorinated monoclinic HfO₂(-111), with 18.3 F per nm²", "note": "[Hf with 2 NMe₂] + Ga(NMe₂)₃ → [Hf with 3 NMe₂] + GaF(NMe₂)₂. It starts from a rebuilt surface, 1.19 eV below the prepared one in r²SCAN+rVV10, in which the Hf atom has already come out onto the surface, 6.3 Å from its site, and has 6 F as neighbours. An O and an F have also traded sites 8 Å from that atom, which gives 0.2 eV of that gain. With 2 NMe₂, 1 of the surface's own O has changed site. That state's energy includes this, on which the methods can differ much. With 2 NMe₂, the Hf atom has sunk back towards the slab, which undoes part of the rebuilding. With 3 NMe₂, 1 of the surface's own O has changed site. That state's energy includes this, on which the methods can differ much. With 3 NMe₂, the Hf atom has moved 6.2 Å from its place in the rebuilt surface. The whole face can rebuild to a lower form. Its own record lists a doubt.", "r²SCAN+rVV10": 0.42, "HSE06-D3(BJ)": 0.46, "rev-vdW-DF2": 0.42, "ωB97M-V": 0.34}]}, {"quantity": "the energy of the whole removal from this site by that reagent, in eV", "methods_and_checks": ["A model of a step in thermal atomic layer etching. Materials and reagents are varied systematically, so this pair needn't be a known or workable etch. Each value is the energy of its equation's right side less the left, so a large positive one is a very unfavourable step. What isn't in square brackets is a gas. Each gas is the one written molecule, though some would condense or form dimers, as those of Al and Ga do strongly. Plane-wave PAW DFT, with no zero-point terms. Learned potentials proposed the structures, r²SCAN+rVV10 converged them, and any other method is a single point on those. RPBE has no dispersion term, so can put a state that dispersion binds, as it does a large adsorbed molecule, far too high. This sort missed our check against the temperatures at which chlorosilanes and TiCl₄ begin to etch fluoride powders, which tests only an order. Over 17 cases, the energy of an atom's whole removal from one flat face in r²SCAN+rVV10 put 28 of 38 like pairs (74%) in the measured order, where the mark was 75% and chance gives 50%. Those cases rest on seven slabs, and no other ligand or sort of surface was tested. With two or more ligands on the atom, one search alone can miss a far lower form. "], "members": [{"member": "amorphous HfO₂ with 6.7 F per nm²", "note": "[surface] + 3 Ga(NMe₂)₃ → [vacancy] + HfF(NMe₂)₃ + 3 GaF(NMe₂)₂. It starts from a rebuilt surface, 0.21 eV below the prepared one in r²SCAN+rVV10, in which the Hf atom has 5 F and 1 O as neighbours. An O and an F beside that atom have traded sites. Around the vacancy, 1 of the surface's own O has changed site. That state's energy includes this, on which the methods can differ much. The whole face can rebuild to a lower form. Its own record lists a doubt.", "r²SCAN+rVV10": 5.77, "HSE06-D3(BJ)": 5.49, "rev-vdW-DF2": 4.86, "RPBE": 2.99, "ωB97M-V": 6.0}, {"member": "fluorinated monoclinic HfO₂(-111), with 18.3 F per nm²", "note": "[surface] + 3 Ga(NMe₂)₃ → [vacancy] + HfF(NMe₂)₃ + 3 GaF(NMe₂)₂. It starts from a rebuilt surface, 1.19 eV below the prepared one in r²SCAN+rVV10, in which the Hf atom has already come out onto the surface, 6.3 Å from its site, and has 6 F as neighbours. An O and an F have also traded sites 8 Å from that atom, which gives 0.2 eV of that gain. The whole face can rebuild to a lower form. Its own record lists a doubt.", "r²SCAN+rVV10": 4.02, "HSE06-D3(BJ)": 3.81, "rev-vdW-DF2": 3.42, "RPBE": 2.05, "ωB97M-V": 4.2}], "agreement": {"margin": 0.03, "all methods but RPBE": {"on_each_member's_sign": {"agree": 2, "disagree": 0}, "on_each_pair's_order": {"agree": 1, "disagree": 0}}, "all methods": {"on_each_member's_sign": {"agree": 2, "disagree": 0}, "on_each_pair's_order": {"agree": 1, "disagree": 0}}, "HSE06-D3(BJ) against r²SCAN+rVV10": {"on_each_member's_sign": {"agree": 2, "disagree": 0}, "on_each_pair's_order": {"agree": 1, "disagree": 0}, "mean_difference": -0.245, "mean_absolute_difference_as_percent_of_the_mean_size": 5.0, "mean_absolute_difference_in_changes_between_members_as_percent_of_their_mean_size": 4.0}, "rev-vdW-DF2 against r²SCAN+rVV10": {"on_each_member's_sign": {"agree": 2, "disagree": 0}, "on_each_pair's_order": {"agree": 1, "disagree": 0}, "mean_difference": -0.755, "mean_absolute_difference_as_percent_of_the_mean_size": 15.4, "mean_absolute_difference_in_changes_between_members_as_percent_of_their_mean_size": 17.7}, "ωB97M-V against r²SCAN+rVV10": {"on_each_member's_sign": {"agree": 2, "disagree": 0}, "on_each_pair's_order": {"agree": 1, "disagree": 0}, "mean_difference": 0.205, "mean_absolute_difference_as_percent_of_the_mean_size": 4.2, "mean_absolute_difference_in_changes_between_members_as_percent_of_their_mean_size": 2.9}, "RPBE against r²SCAN+rVV10": {"on_each_member's_sign": {"agree": 2, "disagree": 0}, "on_each_pair's_order": {"agree": 1, "disagree": 0}, "mean_difference": -2.37, "mean_absolute_difference_as_percent_of_the_mean_size": 48.5, "mean_absolute_difference_in_changes_between_members_as_percent_of_their_mean_size": 46.3}}}]}